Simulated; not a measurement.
{"formula": "Cs2RhVS4", "space_group": "Fddd", "property": "refractive index and optical absorption", "method": {"name": "r²SCAN+rVV10 by independent particles, moved to HSE06's gap, without excitons, local fields, phonons or spin–orbit coupling", "program": "dft", "known_error": "We have no test on magnets, and in our tests on 54 other crystals with direct gaps over 1.2 eV, it missed the refractive index measured below the gap by 3% on average."}, "notes": ["The onsets share the error of HSE06's gap. In our one test on a magnet of a 4d or 5d metal HSE06's gap was about 2 eV wider than the measured one, and in 44 magnetic insulators of 3d metals it missed by 0.7 eV on average.", "The remaining notes are on the crystal's structure and ground state.", "Without a U, the gap in r²SCAN+rVV10 of a compound with moments on an open d shell can be several times too narrow.", "r²SCAN+rVV10 can choose the wrong magnetic order, or give one to a crystal that really has none."], "caution": "Some of these results are doubtful; see the notes after them.", "values": {"refractive_index_at_long_wavelengths": 2.39, "electronic_permittivity": 5.76, "refractive_index_at_589_nm": 2.44, "refractive_index_at_589_nm_by_polarisation": {"along a": 3.24, "along b": 1.91, "along c": 2.18}, "birefringence_at_long_wavelengths": 0.569, "birefringence_at_589_nm": 1.322, "abbe_number": null, "onset_of_direct_absorption_at_1_per_μm_eV": 1.49, "onset_above_band_gap_eV": 0.01, "onset_of_direct_absorption_at_10_per_μm_eV": 2.81, "direct_absorption_at_589_nm_per_μm": 1.9, "efficiency_of_an_ideal_solar_cell_0.5_μm_thick_by_direct_absorption_percent": 31.2}, "structure": {"origin_choice": 2, "cell": {"a": 5.603, "b": 13.711, "c": 24.259}, "sites": [["Cs", "16g", 0.125, 0.125, 0.4475], ["Rh", "8a", 0.125, 0.125, 0.125], ["V", "8b", 0.125, 0.125, 0.625], ["S", "32h", 0.1049, 0.2837, 0.9263]], "relaxed_in": "r²SCAN+rVV10", "starting_structure": "a calculated one from the Alexandria database"}, "ground_state": {"method": "r²SCAN+rVV10", "program": "dft", "energy_above_hull_meV_per_atom": 69, "magnetic_order": "antiferromagnetic"}, "notes_on_the_results": {"notes": ["Every transition is moved up by 0.88 eV, which makes the least direct gap 1.49 eV, as in HSE06. That is also its band gap, to within 0.02 eV.", "The transition across r²SCAN+rVV10's least direct gap is weak: its Kane energy 2|p|²/m is 0.03 eV, as a mean over polarisations (0.00 along a, 0.00 along b and 0.10 along c). That is summed over the 2 transitions within about 0.03 eV of the lowest. The first transition at that point whose mean Kane energy is 1 eV or more lies 2.70 eV higher.", "Some polarisation reaches 1 per μm at 1.49 eV, and at 1.66 eV all of them do, a spread of 0.17 eV. By axis, it is first reached at 1.65 eV along a, 1.56 eV along b and 1.49 eV along c.", "Up to 8 eV, the mean ε₂, smoothed by 0.1 eV, has 6 peaks, of which the lowest in energy and the most prominent are 1.9 at 1.8 eV, 4.9 at 3.5 eV, 7.4 at 4.2 eV and 5.7 at 6.4 eV.", "Light of 589 nm lies above the direct gap, so the index there is the real part of a complex one, which we haven't tested and which can change fast with the wavelength. The mean index doesn't rise from 656 nm to 486, where it is 2.54 and 2.52, so it has no Abbe number.", "The mean indices, the absorption, its onsets and the efficiency are from n and k averaged over the three principal polarisations, whose permittivities are the eigenvalues of the complex tensor. The electronic permittivity is the mean of those eigenvalues in the static limit, and so needn't be the mean index squared. At 589 nm the three polarisations have indices of 1.91, 2.18 and 3.24, and coefficients 4πk/λ of 3.2, 1.7 and 0.71 per μm. Where the polarisations differ much, a real film or powder can be far from their mean, depending on its grains' size and orientation.", "Sunlight (AM1.5G) offers 29.7 mA/cm² above the band gap of 1.48 eV, of which a film 500 nm thick on a mirror, with no reflection at its front, absorbs 28.7. With only the radiative loss of a perfect absorber with that gap, a film's efficiency would be 31.2%. That is as uncertain as the absorption near the edge.", "The shift exceeds the gap that it corrects, so the strength of the absorption near the edge is uncertain. Where that absorption is strong, the index is uncertain too, even at long wavelengths. In a magnet one shift for all transitions is crude, and those within an ion's own shell, which colour many such crystals, are missing.", "The order of its spins splits polarisations that the given structure makes alike, so the spread of the onsets is unsure, and the birefringence may owe something to that order.", "HSE06 can hold up moments and open a false gap in a compound of a 4d or 5d metal that is really a metal, as many ruthenates and molybdates are.", "The remaining notes are on the crystal's structure and ground state.", "The ground state leaves out spin–orbit coupling, which is strong on Rh, and can change or remove the moments, and with them the order and any gap."]}, "run_times": {"this_property": ["HSE06 single point with band energies (32 atoms, 6 k-points, bands at 7 k-points, spin-polarised): 93 s on 32 vCPUs (Intel Xeon).", "r²SCAN+rVV10 single point with independent-particle optics (32 atoms, 40 k-points, 20-point k-mesh for the optics, 348 bands, k·p interpolation between the k-points, spin-polarised): 3.5 min on 16 vCPUs (Intel Xeon).", "r²SCAN+rVV10 single point with independent-particle optics (32 atoms, 40 k-points, 1 k-point for the optics, 90 empty bands, spin-polarised): 1.8 min on 16 vCPUs (Intel Xeon).", "Together these used 2.2 vCPU-hours."]}}